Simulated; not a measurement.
{"formula": "CuSn(BO3)2", "space_group": "P-1", "property": "refractive index and optical absorption", "method": {"name": "r²SCAN by independent particles, moved to HSE06's gap, without excitons, local fields, phonons or spin–orbit coupling", "program": "dft", "known_error": "We have no test on magnets, and in our tests on 54 other crystals with direct gaps over 1.2 eV, it missed the refractive index measured below the gap by 3% on average."}, "notes": ["The onsets share the error of HSE06's gap. In our tests on nine magnetic oxides of copper, HSE06's gap was always wider than the measured one, by 1.4 eV on average.", "The remaining notes are on the crystal's structure and ground state.", "r²SCAN can choose the wrong magnetic order, or give one to a crystal that really has none."], "caution": "Some of these results are doubtful; see the notes after them.", "structure": {"cell": {"a": 4.659, "b": 4.694, "c": 5.507, "alpha": 88.98, "beta": 67.45, "gamma": 62.44}, "sites": [["Cu", "1a", 0, 0, 0], ["Sn", "1g", 0, 0.5, 0.5], ["B", "2i", 0.4774, 0.7758, 0.2542], ["O", "2i", 0.1989, 0.0619, 0.246], ["O", "2i", 0.2225, 0.2277, 0.7488], ["O", "2i", 0.4592, 0.4949, 0.2686]], "relaxed_in": "r²SCAN", "starting_structure": "a calculated one from the Alexandria database"}, "values": {"refractive_index_at_long_wavelengths": 1.8, "electronic_permittivity": 3.24, "refractive_index_at_589_nm": 1.83, "refractive_index_at_589_nm_by_polarisation": {"at 50° from c": 1.75, "at 42° from c": 1.83, "at 23° from a": 1.9}, "birefringence_at_long_wavelengths": 0.138, "birefringence_at_589_nm": 0.152, "abbe_number": 46, "onset_of_direct_absorption_at_1_per_μm_eV": 4.06, "onset_above_band_gap_eV": 0.05, "onset_of_direct_absorption_at_10_per_μm_eV": 4.97, "direct_absorption_at_589_nm_per_μm": 0, "efficiency_of_an_ideal_solar_cell_0.5_μm_thick_by_direct_absorption_percent": 0.0}, "ground_state": {"method": "r²SCAN", "program": "dft", "energy_above_hull_meV_per_atom": 47, "magnetic_order": "antiferromagnetic"}, "notes_on_the_results": {"notes": ["Every transition is moved up by 2.62 eV, which makes the least direct gap 4.02 eV, as in HSE06. That is also its band gap, to within 0.02 eV.", "The transition across r²SCAN's least direct gap is forbidden or nearly so: its Kane energy 2|p|²/m is under 0.01 eV. No transition at that point up to 3.0 eV higher has a mean Kane energy of 1 eV.", "The polarisations' onsets lie close together: their spread, from where one reaches 1 per μm to where all do, is 0.05 eV.", "Up to 11 eV, the mean ε₂, smoothed, has peaks of 0.85 at 5.0 eV, 0.91 at 5.7 eV, 0.92 at 6.3 eV and 1.5 at 8.2 eV.", "The shift exceeds the gap that it corrects, so the strength of the absorption near the edge is uncertain. Where that absorption is strong, the index is uncertain too, even at long wavelengths. In a magnet one shift for all transitions is crude, and those within an ion's own shell, which colour many such crystals, are missing. Local fields, which are strong in a molecule or a molecular ion, would lower the index most along its bonds, and can halve the birefringence.", "The remaining notes are on the crystal's structure and ground state.", "Without a U, the gap in r²SCAN of a compound with moments on an open d shell can be several times too narrow."]}, "run_times": {"this_property": ["HSE06 single point with band energies (20 atoms, 45 k-points, bands at 10 k-points, spin-polarised): 55 s on 16 vCPUs (AMD EPYC).", "r²SCAN single point with independent-particle optics, 2 runs (20 atoms, 216 k-points, spin-polarised): 50 s (1 k-point for the optics, 25 empty bands) and 15 min (49 empty bands) on 16 vCPUs (AMD EPYC).", "Together these used 4.3 vCPU-hours."]}}